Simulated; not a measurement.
{"material": "amorphous Ta₅₈Nb₄₂ oxide", "family": "optical oxide films and glasses", "design": {"base": "Ta", "second": "Nb", "second_percent": 42, "third": null, "third_percent": 0, "fourth": null, "fourth_percent": 0}, "nominal_atomic_percent": {"Nb": 12.0, "O": 71.43, "Ta": 16.57}, "method": "One cell of this glass, which learned potentials quenched from the melt and DFT then relaxed. One cell's values scatter about the glass's. Springs kept the hot anions from pairing. So fast a quench leaves more disorder than a real glass has, and the composition may really crystallise or unmix. VASP then calculated the cells in r²SCAN+rVV10 at one k-point, without spin. A cell counts as relaxed if no force is over 0.15 eV/Å. A learned potential proposes how the ions follow a strain or a field, and directions in which it slides are pinned. That can leave one cell's modulus a fifth too high. The moduli are Voigt's averages, an upper bound. Neighbours are counted within 1.32 times the cation's usual distance to its three nearest anions, and their means are over the cations. The mean bond length averages each kind of bond's median. The formation energy is from the elements' crystals and molecules, whose runs had their own cutoff and k-meshes, with no correction. The electrons' responses are plain r²SCAN's. The spectrum is of independent electrons on a finer mesh, with the empty bands raised by HSE06's shift. Tauc's line is fitted where α is 30,000 to 200,000 per cm, and no gap is given where it ends well below the cells' lowest transitions. The index is at 633 nm, from ε∞ in a finite field, with that spectrum's dispersion.", "check_against_measurements": {"summary": "Against measurements on dense films and bulk glasses of oxides and oxynitrides, this method's mean error, and its root-mean-square error in a change, were: density 1% low and 5% (45 cases); Young's modulus 18% low and 21% (29 cases); index 1% high and 3% (34 cases); dielectric constant κ 3% low and 37% (76 cases); Tauc gap 13% low and 23% (31 cases, and 1 with no value). Over amorphous materials of all sorts, they were 1% high and 2% for 50 bond lengths, and 1% high and 13% for 53 coordination numbers. No formation energy or thermal conductivity was compared.", "properties": {"density": {"bar": "met", "least_change_taken_as_resolved": "12%"}, "Young's modulus": {"bar": "missed, with an error in a change of 21% (23% among films), against a bar of 11% and 64% for predicting no change", "least_change_taken_as_resolved": "26%"}, "refractive index": {"bar": "missed, with an error in a change of 4.1% among films, against a bar of 3.5% and 19% for predicting no change", "least_change_taken_as_resolved": "7%"}, "dielectric constant κ": {"bar": "missed, with an error in a change of 37% (45% among films), against a bar of 15% and 90% for predicting no change", "least_change_taken_as_resolved": "57%"}, "Tauc gap": {"bar": "missed, with an error in a change of 23%, against a bar of 9% and 39% for predicting no change", "least_change_taken_as_resolved": "26%"}, "mean bond length": {"bar": "missed, with an error in a change of 2.7% among films, against a bar of 2% and 22% for predicting no change", "least_change_taken_as_resolved": "4%"}, "mean coordination number": {"bar": "missed, with an error in a change of 13% (15% among films), against a bar of 10% and 69% for predicting no change", "least_change_taken_as_resolved": "17%"}}}, "atoms_in_the_cell": {"Nb": 12, "O": 70, "Ta": 16}, "density_g_per_cm3": 5.99, "youngs_modulus_gpa": 81.807, "mean_coordination": 5.571, "mean_bond_length_angstrom": 1.956, "formation_energy_ev_per_atom": -2.955, "static_dielectric_constant": 19.721, "refractive_index": 2.11, "tauc_gap_ev": 4.466, "bulk_modulus_gpa": 64.851, "shear_modulus_gpa": 31.714, "electronic_dielectric_constant": 4.247, "hse06_gap_between_levels_at_gamma_ev": 4.48, "failures": [], "structure_from_the_learned_potential": {"cubic_cell_side_angstrom": 11.273, "positions_angstrom": {"Nb": [[1.382, 0.549, 0.705], [7.081, 10.939, 4.879], [5.866, 3.402, 11.046], [5.587, 8.455, 2.368], [6.5, 0.72, 1.715], [1.7, 2.369, 3.244], [10.13, 4.611, 7.348], [3.215, 2.004, 6.595], [1.203, 6.121, 3.053], [5.693, 7.192, 8.291], [9.92, 10.637, 2.357], [6.609, 2.052, 8.078]], "O": [[8.165, 0.091, 1.451], [0.848, 10.483, 7.519], [5.377, 0.477, 9.04], [0.087, 1.944, 3.885], [4.644, 4.673, 0.358], [10.995, 7.208, 9.361], [7.289, 7.976, 1.582], [0.925, 5.89, 5.004], [1.857, 4.21, 3.344], [7.377, 6.713, 9.04], [9.253, 6.733, 0.159], [1.481, 2.356, 1.323], [9.815, 11.053, 8.625], [7.503, 0.43, 7.802], [8.271, 9.771, 6.098], [7.53, 4.359, 11.039], [2.33, 0.508, 2.649], [5.435, 3.223, 9.302], [2.332, 6.975, 7.547], [10.763, 0.524, 1.232], [10.803, 6.203, 2.403], [2.115, 10.088, 5.016], [4.028, 9.514, 2.952], [7.927, 3.389, 7.943], [4.034, 9.668, 9.516], [7.58, 1.972, 10.026], [6.771, 9.656, 3.58], [3.435, 0.136, 7.171], [1.68, 7.935, 3.229], [7.795, 1.504, 5.487], [1.53, 9.978, 1.24], [6.378, 4.595, 4.724], [4.687, 6.745, 9.71], [5.142, 2.205, 6.885], [9.103, 2.859, 3.247], [8.229, 5.419, 2.32], [2.283, 5.201, 10.066], [5.596, 10.387, 0.895], [6.476, 9.269, 8.366], [10.038, 3.284, 6.005], [0.711, 0.687, 10.108], [1.513, 1.868, 7.499], [4.554, 7.597, 1.017], [10.762, 8.601, 5.716], [9.48, 6.027, 6.375], [2.344, 5.977, 1.503], [10.593, 0.57, 5.989], [7.048, 7.289, 6.02], [0.092, 10.335, 3.609], [8.919, 7.633, 3.934], [4.473, 8.378, 7.154], [9.16, 8.234, 7.768], [6.906, 2.732, 1.61], [3.038, 0.555, 11.008], [2.944, 3.938, 6.742], [8.993, 0.072, 3.893], [0.606, 5.084, 7.63], [9.742, 3.251, 0.336], [5.694, 10.682, 6.039], [2.331, 7.676, 10.479], [3.675, 6.047, 5.083], [6.103, 0.832, 3.476], [10.332, 2.552, 8.744], [8.586, 9.093, 9.992], [5.321, 1.549, 0.278], [5.583, 7.143, 3.6], [9.864, 8.926, 1.684], [9.462, 5.072, 9.127], [2.902, 1.931, 4.799], [5.327, 5.747, 7.196]], "Ta": [[0.367, 10.21, 5.711], [8.337, 9.972, 8.229], [4.628, 11.045, 10.611], [1.489, 6.641, 9.216], [8.877, 7.818, 5.797], [4.724, 10.134, 7.684], [2.197, 9.804, 3.081], [9.078, 7.302, 9.668], [8.919, 3.271, 9.835], [8.516, 3.711, 1.722], [5.658, 6.069, 5.265], [3.509, 6.28, 0.069], [8.953, 7.221, 2.005], [9.533, 1.837, 4.894], [0.148, 0.828, 8.384], [2.297, 5.606, 6.235]]}}, "structure_relaxed_by_dft": {"cubic_cell_side_angstrom": 11.246, "positions_angstrom": {"Nb": [[1.385, 0.565, 0.668], [7.064, 11.073, 4.844], [5.852, 3.263, 11.09], [5.558, 8.481, 2.269], [6.465, 0.524, 1.856], [1.726, 2.377, 3.215], [10.132, 4.609, 7.364], [3.223, 1.997, 6.548], [1.184, 6.118, 3.057], [5.684, 7.13, 8.271], [9.904, 10.645, 2.351], [6.582, 2.038, 8.07]], "O": [[8.185, 0.184, 1.455], [0.872, 10.43, 7.537], [5.345, 0.438, 8.991], [0.102, 1.92, 3.846], [4.598, 4.52, 0.405], [10.983, 7.209, 9.376], [7.268, 7.954, 1.575], [0.892, 5.939, 5.014], [1.833, 4.212, 3.404], [7.358, 6.665, 9.035], [9.235, 6.71, 0.171], [1.538, 2.385, 1.292], [9.775, 11.042, 8.563], [7.445, 0.404, 7.76], [8.239, 9.745, 6.073], [7.469, 4.303, 11.009], [2.32, 0.511, 2.612], [5.388, 3.099, 9.338], [2.361, 6.984, 7.556], [10.75, 0.583, 1.254], [10.736, 6.19, 2.427], [2.137, 9.99, 5.006], [3.983, 9.55, 2.828], [7.878, 3.397, 7.958], [3.985, 9.6, 9.417], [7.581, 1.922, 10.002], [6.716, 10.038, 3.229], [3.445, 0.117, 7.063], [1.664, 7.926, 3.164], [7.82, 1.535, 5.541], [1.447, 9.966, 1.208], [6.298, 4.719, 4.59], [4.697, 6.676, 9.721], [5.141, 2.206, 6.846], [9.084, 2.885, 3.289], [8.15, 5.402, 2.302], [2.281, 5.123, 10.03], [5.613, 10.185, 0.819], [6.441, 9.208, 8.341], [10.059, 3.283, 6.016], [0.675, 0.705, 10.072], [1.554, 1.856, 7.492], [4.553, 7.41, 1.105], [10.733, 8.572, 5.707], [9.486, 6.012, 6.371], [2.296, 5.883, 1.496], [10.642, 0.598, 6.016], [7.034, 7.251, 6.147], [0.096, 10.349, 3.628], [8.813, 7.63, 3.943], [4.5, 8.312, 7.059], [9.15, 8.202, 7.772], [6.898, 2.64, 1.614], [3.038, 0.506, 10.942], [2.914, 3.936, 6.623], [8.999, 0.1, 3.927], [0.637, 5.103, 7.64], [9.712, 3.239, 0.352], [5.688, 10.596, 5.937], [2.359, 7.597, 10.494], [3.63, 6.13, 5.003], [6.145, 1.111, 3.591], [10.313, 2.581, 8.694], [8.538, 9.08, 9.971], [5.366, 1.368, 0.357], [5.644, 7.452, 3.765], [9.82, 8.923, 1.718], [9.44, 5.069, 9.122], [2.915, 1.892, 4.752], [5.242, 5.701, 7.168]], "Ta": [[0.401, 10.167, 5.718], [8.297, 9.94, 8.191], [4.626, 10.938, 10.557], [1.491, 6.602, 9.2], [8.849, 7.806, 5.807], [4.708, 10.072, 7.608], [2.161, 9.802, 3.048], [9.055, 7.289, 9.651], [8.894, 3.256, 9.833], [8.461, 3.676, 1.734], [5.603, 6.161, 5.253], [3.49, 6.138, 0.073], [8.926, 7.179, 2.019], [9.58, 1.851, 4.885], [0.139, 0.834, 8.327], [2.296, 5.638, 6.207]]}}, "run_times": ["melt and quench on the learned potential PET-MAD-S 1.6 (with VASP's single points, to correct its pressure), 2 runs (98 atoms): 5,675 to 8,318 s each on 4 vCPUs (AMD EPYC).", "r²SCAN+rVV10 relaxation in VASP, 6 runs (98 atoms): 433 to 1,427 s each on 16 vCPUs (AMD EPYC, Intel Xeon).", "r²SCAN response to a field in VASP, 4 runs (98 atoms): 1,511 to 2,207 s each on 16 vCPUs (AMD EPYC, Intel Xeon).", "r²SCAN response to a field in VASP (again, by damped steps, as the Born charges had missed their sum rule), 3 runs (98 atoms): 3,010 to 7,017 s each on 16 vCPUs (AMD EPYC, Intel Xeon).", "r²SCAN+rVV10 force constants in VASP, 4 runs (98 atoms): 522 to 854 s each on 16 vCPUs (AMD EPYC, Intel Xeon).", "r²SCAN+rVV10 elastic constants in VASP, 6 runs (98 atoms): 899 to 1,463 s each on 16 vCPUs (AMD EPYC, Intel Xeon).", "HSE06 levels in VASP, 4 runs (98 atoms): 217 to 426 s each on 16 vCPUs (AMD EPYC, Intel Xeon).", "r²SCAN optical spectrum in VASP, 4 runs (98 atoms): 503 to 1,231 s each on 16 vCPUs (AMD EPYC, Intel Xeon).", "melt and quench on the learned potential PET-MAD-S 1.6, 4 runs (98 atoms): 7,927 to 10,199 s each on 4 vCPUs (AMD EPYC)."]}